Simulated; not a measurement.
{"series": "Capture at the (-2/-3) level of N_O in crystalline InGaZnO₄, with Ga and Zn ordered in rows, alone and with a neighbouring defect", "what_changes": "the neighbour", "about": "These values are gathered from the members' own records, and the series may have further members that aren't given here. A pair of members is compared in the methods that have both. The methods disagree on it if two put it in opposite orders, each by more than any stated margin, and it's otherwise too close to tell if one is within that margin. Signs are counted likewise. A percentage is null where the mean size is within the margin. Agreement between methods doesn't show that they're right.", "quantities": [{"quantity": "the level above the valence band, in eV", "methods_and_checks": ["DFT, in supercells of 120 to 224 sites, with the screened hybrid HSE06, r²SCAN with 1/ε∞ of exact exchange (DD-r²SCAN), the middle-range hybrid HISS and plain r²SCAN. Each has its own band edges and its own curves, along the line between the two charges' minima. A small v is a vacancy. HSE06's levels passed their lab check, missing 55 measured ones, mostly in Si, Ge and GaN, by 0.13 eV on average (10% of the gap), while HISS's and r²SCAN's failed it. HSE06's differences within a host missed by 0.14 eV, nearly their own mean size, its only three in oxides were about 0.4 eV too shallow, and no gate oxide or silicon nitride was checked."], "members": [{"member": "N_O–v_Ga", "note": "-2 is never the stable charge. Its own record has further notes.", "HSE06": 2.45, "DD-r²SCAN": 3.09, "HISS": 3.05, "r²SCAN": 1.62}, {"member": "N_O–v_In", "note": "-2 is never the stable charge. Its own record has further notes.", "HSE06": 2.02, "DD-r²SCAN": 2.62, "HISS": 2.55, "r²SCAN": 1.27}], "agreement": {"margin": 0.03, "all methods": {"on_each_member's_sign": {"agree": 2, "disagree": 0}, "on_each_pair's_order": {"agree": 1, "disagree": 0}}, "DD-r²SCAN against HSE06": {"on_each_member's_sign": {"agree": 2, "disagree": 0}, "on_each_pair's_order": {"agree": 1, "disagree": 0}, "mean_difference": 0.62, "mean_absolute_difference_as_percent_of_the_mean_size": 27.7, "mean_absolute_difference_in_changes_between_members_as_percent_of_their_mean_size": 9.3}, "HISS against HSE06": {"on_each_member's_sign": {"agree": 2, "disagree": 0}, "on_each_pair's_order": {"agree": 1, "disagree": 0}, "mean_difference": 0.565, "mean_absolute_difference_as_percent_of_the_mean_size": 25.3, "mean_absolute_difference_in_changes_between_members_as_percent_of_their_mean_size": 16.3}, "r²SCAN against HSE06": {"on_each_member's_sign": {"agree": 2, "disagree": 0}, "on_each_pair's_order": {"agree": 1, "disagree": 0}, "mean_difference": -0.79, "mean_absolute_difference_as_percent_of_the_mean_size": 35.3, "mean_absolute_difference_in_changes_between_members_as_percent_of_their_mean_size": 18.6}}}, {"quantity": "the mean of the two charges' relaxation energies, in eV", "methods_and_checks": ["DFT, in supercells of 120 to 224 sites, with the screened hybrid HSE06, r²SCAN with 1/ε∞ of exact exchange (DD-r²SCAN), the middle-range hybrid HISS and plain r²SCAN. Each has its own band edges and its own curves, along the line between the two charges' minima. A small v is a vacancy. These missed their lab check: 20 in HSE06, mostly in GaN, were too large by 0.17 eV on average (53% of their mean), as an offset and not a factor, though changes within a host were good to 28%."], "members": [{"member": "N_O–v_Ga", "note": "-2 is never the stable charge. Its own record has further notes.", "HSE06": 1.15, "DD-r²SCAN": 1.29, "HISS": 1.41, "r²SCAN": 0.74}, {"member": "N_O–v_In", "note": "-2 is never the stable charge. Its own record has further notes.", "HSE06": 0.95, "DD-r²SCAN": 1.08, "r²SCAN": 0.66}]}, {"quantity": "the classical barrier to capturing an electron, in eV, where the level is in the gap and the curves give one under 2.5", "methods_and_checks": ["DFT, in supercells of 120 to 224 sites, with the screened hybrid HSE06, r²SCAN with 1/ε∞ of exact exchange (DD-r²SCAN), the middle-range hybrid HISS and plain r²SCAN. Each has its own band edges and its own curves, along the line between the two charges' minima. A small v is a vacancy. These missed their lab check: half of 16 in HSE06 were 0.12 to 2.3 eV where the measured activation energy is under 0.09, so a high one doesn't show that the real capture is slow."], "members": [{"member": "N_O–v_Ga", "note": "-2 is never the stable charge. Its own record has further notes.", "DD-r²SCAN": 0.04, "HISS": 0.05}, {"member": "N_O–v_In", "note": "-2 is never the stable charge. Its own record has further notes.", "HSE06": 0.0, "DD-r²SCAN": 0.01, "HISS": 0.0, "r²SCAN": 0.01}]}, {"quantity": "the classical barrier to capturing a hole, in eV, where the level is in the gap and the curves give one under 2.5", "methods_and_checks": ["DFT, in supercells of 120 to 224 sites, with the screened hybrid HSE06, r²SCAN with 1/ε∞ of exact exchange (DD-r²SCAN), the middle-range hybrid HISS and plain r²SCAN. Each has its own band edges and its own curves, along the line between the two charges' minima. A small v is a vacancy. These missed their lab check: half of 16 in HSE06 were 0.12 to 2.3 eV where the measured activation energy is under 0.09, so a high one doesn't show that the real capture is slow."], "members": [{"member": "N_O–v_Ga", "note": "-2 is never the stable charge. Its own record has further notes. HSE06's rests on an extended curve."}, {"member": "N_O–v_In", "note": "-2 is never the stable charge. Its own record has further notes. HSE06's, DD-r²SCAN's, HISS's and r²SCAN's rest on an extended curve."}]}]}